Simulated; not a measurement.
{"formula": "Rh2PtInB", "space_group": "P4/mmm", "property": "electric field gradients and quadrupole couplings", "method": {"name": "r²SCAN", "program": "dft", "known_error": "These runs use's own PAW data, which differ from the ground state's."}, "notes": ["The gradients are for atoms at rest. Vzz is the tensor's principal value of largest size. A coupling is the size of eQVzz/h, for the isotope's tabulated quadrupole moment Q (Stone, IAEA, INDC(NDS)-0833, 2021).", "Spin–orbit coupling is left out, which can move the gradients at and beside Pt and In. In our tests it moved some heavy elements' by next to nothing, and Bi's in Bi₂Se₃ by over half.", "We haven't compared a gradient at Pt with measurement, so the known error doesn't cover it."], "caution": "Some of these results are doubtful; see the notes after them.", "structure": {"cell": {"a": 4.142, "c": 4.147}, "sites": [["Rh", "2e", 0, 0.5, 0.5], ["Pt", "1a", 0, 0, 0], ["In", "1c", 0.5, 0.5, 0], ["B", "1b", 0, 0, 0.5]], "relaxed_in": "r²SCAN", "starting_structure": "a calculated one from the Alexandria database"}, "values": {"sites": {"Rh": {"Vzz_1e21_V_per_m2": 2.81, "asymmetry": 0.28}, "Pt": {"Vzz_1e21_V_per_m2": -18.8, "asymmetry": 0.0, "Vzz_axis": "along c (towards a neighbouring B)"}, "In": {"Vzz_1e21_V_per_m2": -1.92, "asymmetry": 0.0, "isotope": "115In", "quadrupole_coupling_size_MHz": 35.9, "highest_NQR_line_MHz": 5.98}, "B": {"Vzz_1e21_V_per_m2": 0.01}}}, "ground_state": {"method": "r²SCAN", "program": "dft", "energy_above_hull_meV_per_atom": 28, "magnetic_order": "none"}, "notes_on_the_results": {"notes": ["By Löwdin's projections in the DFT code, Pt's d orbitals hold 8.92 electrons, and dxy + dx²−y² − (dxz + dyz)/2 − dz² is +0.35, with z along the axis of Vzz. These counts move charge from anions to cations, so they compare only between sites with like neighbours, and to about 0.03 electron. A positive imbalance makes Vzz more positive, but uneven p orbitals, which aren't counted, often outweigh it.", "The gradient at Pt is what is left of large parts that cancel.", "At Rh, In and B, a coarser mesh of k-points may change the gradient by up to a quarter, or by 0.04 × 10²¹ V/m² where it is small.", "At B the asymmetry comes out as 0.00, and 11B's coupling and highest NQR line as 0.012 and 0.006 MHz. Only Vzz is given as a value, and it shows only that the gradient is near zero, since in a metal so small a one may be mostly the k-mesh's noise."]}, "run_times": {"this_property": ["r²SCAN single point with electric field gradients (5 atoms, 5,488 k-points): 62 s on 4 vCPUs (Intel Xeon).", "r²SCAN single point with electric field gradients on a coarser k-mesh as a check (5 atoms, 2,592 k-points): 12 s on 4 vCPUs (Intel Xeon).", "r²SCAN single point (5 atoms, 1,152 k-points): 13 s on 4 vCPUs (AMD EPYC).", "Together these used 5.8 vCPU-minutes."]}}